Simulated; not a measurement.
{"fragment": "Ru(cyclo[CCHCHCHCHCH])(chd)", "formula": "RuC12H13", "covered_by": "CO*, 6 in the cell, or 3.8 a nm²", "abbreviations": {"chd": "1,3-cyclohexadiene, C6H8"}, "face": "Ru(0001)", "about": "Part of a network of reactions for the thermal atomic layer deposition of Ru on itself. The slab was cut from the crystal at rev-vdW-DF2's lattice (a = 2.711, c = 4.276 Å), and is 6.4 Å thick, with its lowest 50% of atoms held. In rev-vdW-DF2's tests of this slab with Cl, CO and an adatom, a finer k-mesh than the energies' moved an energy of adsorption by up to 0.01 eV (0.5%), a wider cell (where the site was the same) by 0.01 eV (0.6%), and more held layers by 0.07 eV (3.3%), where the percentages are of those energies' mean size.", "method": "Plane-wave PAW DFT in our DFT code. rev-vdW-DF2 made the structures and vibrations, from starts that learned potentials proposed, and r²SCAN+rVV10, optB88-vdW and RPBE are single points on those structures. optB88-vdW is close kin to rev-vdW-DF2, so their agreement shows little. RPBE has no dispersion, so it binds large fragments too weakly, to the slab and to each other. A star marks what is adsorbed. Energies are electronic, with no zero-point energy unless they say so. PET-MAD ran with D3 dispersion. The slab is Ru100, with its lowest 50 atoms held, in a cell of 1.59 nm² by 25 Å, with a dipole correction. Its k-mesh is 2×2 shifted for structures and 3×3 shifted for energies, which are extrapolated from a Gaussian smearing of 0.2 eV. Each energy had a search for lower electronic states. rev-vdW-DF2's also tested for a magnet, and the other methods have spin only where it found one. In a bond or a structure the slab's atoms are marked (s) and the layer's (l), and z is from the slab's highest atom under the layer alone. Atoms count as bonded within 1.22 times the sum of their covalent radii plus 0.1 Å, and hollows of different stacking aren't told apart. Wavenumbers are with the slab held still, so by the reduced mass the stretch of a bond to one of its atoms is too low, by up to about half where that atom is much the lighter. The layer is held still too, so the stretch of a heavy atom's bond to one of its light atoms can be several times too low. The layer's copies are spectators, and whatever the equation names is added to them. Every structure has that same count, which stay whole on the slab but are arranged anew, and its energy is taken against the layer alone, as its own search arranged it, which needn't be the lowest way. What is added can squeeze the spectators into the rest of a small cell, which can cost more than on a wide face at this coverage. Only a metal atom that is added, bare or in a complex, may bond to spectators, and not if one of its ligands is their like. Any other bond to one counts as another species, and so as another step. Whether such a layer would form, or last at a process's temperature, isn't tested here.", "the_layer_alone_in_rev-vdW-DF2": {"copies_by_their_bonds": {"C to 1 Ru": 6}}, "known_errors": ["Against 9 binding energies of H, O and small molecules on Ru, Rh and Ir, derived from measurements, the mean absolute error was 0.33 eV (29% of the mean size) in rev-vdW-DF2, 0.49 (43%) in r²SCAN+rVV10, 0.33 (29%) in optB88-vdW and 0.29 (25%) in RPBE. In rev-vdW-DF2, all of them were too strong. RPBE's error is mostly that of NH₃ and two alkanes, which it binds too weakly or not at all. In rev-vdW-DF2, 7 differences between them of over 0.2 eV (0.61 on average) were 25% off, and 100% had the right sign. So rev-vdW-DF2 missed our pass mark (0.2 eV and 25%, with differences under 50% off and 85% right in sign). Trends between faces are barely tested. No measured case had a halogen, a precursor or a large ligand, or was on Mo or a compound.", "In all 26 whole reactions that were checked against tabulated enthalpies (of metal halides, carbonyls and RuO₄), all four methods put the way from the gaseous precursor to the film too far uphill, by a mean 1.6 to 1.9 eV a molecule (47% to 57% of the mean size). Their spread doesn't show this error, and how it's shared among the steps is unknown.", "That check is of clean faces. Among spectators only two values were checked, water's binding among O on Ru and CO's barrier to burning among O on Rh (with 0.44 of a layer, against the measured 0.5), and the mean absolute error was 0.18 eV (20% of the mean size) in rev-vdW-DF2, 0.33 (37%) in r²SCAN+rVV10, 0.18 (21%) in optB88-vdW and 0.27 (30%) in RPBE. These are too few for a pass.", "A lower arrangement may exist. A fragment that is no step's reactant has seldom had such a start.", "Of 161 random states and tops on covered faces, a search twice as long from another seed found one lower by over 0.1 eV for 29 (18%), by 1.12 eV at most, and only a higher one for 25. It found one for 1 of the 2 that had none.", "In 14 random cases with no spin in the narrower cells, VASP's r²SCAN+rVV10 gave the saddles' heights over their two ends within 0.008 eV of this program's on average (1.0% of their mean size), and 0.04 eV at worst."], "search": "The learned potential PET-MAD relaxed 73 starts, and then 32 changes to the lowest. Some were set aside, as it broke up (2 starts). Another learned potential relaxed the lowest again. DFT relaxed 4 of the proposed structures.", "reaction": "Ru(solid) + 12 CH4(g) → Ru(cyclo[CCHCHCHCHCH])(chd)* + 17.5 H2(g)", "its_energy_eV": {"covered": {"rev-vdW-DF2": 9.98, "r²SCAN+rVV10": 11.28, "optB88-vdW": 10.04, "RPBE": 14.82, "range": "4.84 eV, 42% of their mean size (1.30 eV without RPBE)", "signs": "agree"}, "clean": {"rev-vdW-DF2": 10.14, "r²SCAN+rVV10": 11.42, "optB88-vdW": 10.21, "RPBE": 14.26}}, "rise_from_the_clean_face_eV": {"rev-vdW-DF2": -0.16, "r²SCAN+rVV10": -0.14, "optB88-vdW": -0.17, "RPBE": 0.56, "range": "0.73 eV, 283% of their mean size (0.03 eV without RPBE)", "signs": "differ, but only by RPBE's"}, "in_rev-vdW-DF2": {"bonded": "Ru to 3 Ru; C to 1 Ru (×6)", "bonded_on_the_clean_face": "Ru to 3 Ru; C to 1 Ru (×6)", "bonds_to_the_slab_Å": {"Ru1–Ru(s)": [2.49, 2.67, 2.69], "C16–Ru(s)": [2.15], "C17–Ru(s)": [2.23], "C19–Ru(s)": [2.31], "C21–Ru(s)": [2.27], "C23–Ru(s)": [2.29], "C25–Ru(s)": [2.23]}, "own_bonds_Å": {"Ru1–C2": 2.2, "Ru1–C4": 2.17, "C2–C4": 1.43, "Ru1–C6": 2.2, "C4–C6": 1.43, "C6–C8": 1.51, "C8–C11": 1.54, "Ru1–C14": 2.25, "C2–C14": 1.42, "C11–C14": 1.51, "Ru1–C16": 2.12, "C16–C17": 1.47, "C17–C19": 1.43, "C19–C21": 1.46, "C21–C23": 1.46, "C16–C25": 1.47, "C23–C25": 1.43}, "bader_charge_e": -0.1, "bader_charges_e": {"Ru1": 0.44, "C2": -0.09, "C4": -0.09, "C6": -0.1, "C8": 0.05, "C11": 0.05, "C14": -0.11, "C16": -0.24, "C17": -0.12, "C19": -0.11, "C21": -0.1, "C23": -0.11, "C25": -0.12}, "work_function_eV": {"the_layer_alone": 5.92, "with_it": 5.0}, "wavenumbers_cm-1": "48 57 63 95 103 123 155 164 177 204 261 280 307 308 351 361 412 461 466 514 530 555 566 569 623 748 765 790 793 797 815 831 849 869 879 886 897 909 931 951 964 968 987 990 1060 1100 1101 1110 1124 1147 1189 1204 1240 1283 1293 1315 1331 1340 1365 1380 1381 1398 1399 1427 1437 2804 2895 2917 2932 3009 3032 3041 3042 3047 3059 3060 3077 3091", "to_the_nearest_spectators_Å": ["H18–C(l) 2.63", "H20–O(l) 2.78", "H22–C(l) 2.89"], "structure_Å": "Ru1 0.00 0.00 1.97; C2 -0.67 -0.50 4.00; H3 -0.48 -1.51 4.37; C4 0.36 0.49 4.05; H5 1.33 0.26 4.49; C6 0.08 1.70 3.35; H7 0.90 2.41 3.22; C8 -1.31 2.31 3.44; H9 -1.40 2.85 4.40; H10 -1.42 3.07 2.65; C11 -2.40 1.23 3.30; H12 -3.00 1.40 2.38; H13 -3.13 1.29 4.13; C14 -1.83 -0.17 3.26; H15 -2.54 -0.97 3.05; C16 1.84 -1.06 1.85; C17 3.14 -0.40 2.03; H18 3.13 0.65 2.35; C19 4.37 -1.12 2.11; H20 5.26 -0.59 2.48; C21 4.42 -2.57 2.08; H22 5.23 -3.05 2.62; C23 3.12 -3.24 2.10; H24 3.09 -4.28 2.45; C25 1.89 -2.52 2.03; H26 0.97 -3.03 2.33; Ru(s) -1.60 -0.63 -0.07; Ru(s) 1.16 -0.62 -0.14; Ru(s) -0.22 1.73 -0.07; Ru(s) 3.86 -0.57 -0.07; Ru(s) 5.13 -2.93 -0.05; Ru(s) 2.44 -3.01 -0.07; C(l) 5.23 2.15 1.81; O(l) 7.93 0.18 2.51; C(l) 6.26 -5.64 1.83"}, "doubts": ["Some of these results are doubtful; see the notes after them."], "notes_on_the_results": {"doubts": ["Ru(cyclo[CCHCHCHCHCH])(chd)* has a ring that lies on the surface, and holds its Ru by only one carbon, so it's well on the way to splitting.", "Ru(cyclo[CCHCHCHCHCH])(chd)* on the clean face has a ring that lies on the slab, and holds its Ru by only one carbon, so it's well on the way to splitting."]}, "run_times": ["a search for a fragment's layers with the learned potential PET-MAD (162 atoms): 6,387 s on 16 vCPUs (Intel Xeon).", "anneals by molecular dynamics, and relaxations with a learned potential, and not DFT (112 atoms): 91 s on one shared H100.", "relaxations with a learned potential, and not DFT, 2 runs (112 to 138 atoms): 1 to 3 s each on one shared H100.", "rev-vdW-DF2 relaxation of a slab in our DFT code, 8 runs (112 to 138 atoms): 231 to 2,799 s each on 16 vCPUs (AMD EPYC, Intel Xeon).", "rev-vdW-DF2 single point on a slab in our DFT code, with a search for lower electronic states, 3 runs (112 to 138 atoms): 95 to 2,288 s each on 16 vCPUs (AMD EPYC, Intel Xeon).", "a search for a fragment's poses with the learned potential PET-MAD (126 atoms): 1,746 s on 16 vCPUs (AMD EPYC).", "a search for a fragment's poses among spectators with the learned potential PET-MAD (138 atoms): 750 s on 16 vCPUs (Intel Xeon).", "r²SCAN+rVV10 single point on a slab in our DFT code, with a search for lower electronic states, 2 runs (112 to 138 atoms): 427 to 590 s each on 16 vCPUs (AMD EPYC).", "optB88-vdW single point on a slab in our DFT code, with a search for lower electronic states, 2 runs (112 to 138 atoms): 497 to 773 s each on 16 vCPUs (Intel Xeon).", "RPBE single point on a slab in our DFT code, with a search for lower electronic states, 2 runs (112 to 138 atoms): 89 to 239 s each on 16 vCPUs (AMD EPYC, Intel Xeon).", "rev-vdW-DF2 force constants of an adsorbate by finite differences in our DFT code, 5 runs (138 atoms): 1,054 to 2,609 s each on 16 vCPUs (AMD EPYC, Intel Xeon)."]}